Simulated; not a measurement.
{"formula": "Nb8W", "space_group": "I4/mmm", "property": "electric field gradients and quadrupole couplings", "method": {"name": "r²SCAN", "program": "dft", "known_error": "In our tests on 74 crystals, 83 quadrupole couplings of various elements lay typically 10% from the measured ones, and within 25% four times in five, though small ones can be far off."}, "notes": ["The gradients are for atoms at rest. Vzz is the tensor's principal value of largest size. A coupling is the size of eQVzz/h, for the isotope's tabulated quadrupole moment Q (Stone, IAEA, INDC(NDS)-0833, 2021). A site's number counts its element's sites in the structure's order.", "Spin–orbit coupling is left out, which can move the gradients at and beside W. In our tests it moved some heavy elements' by next to nothing, and Bi's in Bi₂Se₃ by over half.", "We haven't compared a gradient at W with measurement, so the known error doesn't cover it."], "caution": "Some of these results are doubtful; see the notes after them.", "structure": {"cell": {"a": 9.873, "c": 3.279}, "sites": [["Nb", "8h", 0.3368, 0.3368, 0], ["Nb", "8i", 0.3331, 0, 0], ["W", "2a", 0, 0, 0]], "relaxed_in": "r²SCAN", "starting_structure": "a calculated one from the Alexandria database"}, "values": {"sites": {"Nb1": {"Vzz_1e21_V_per_m2": 2.46, "asymmetry": 0.97, "Vzz_axis": "at right angles to c", "isotope": "93Nb", "quadrupole_coupling_size_MHz": 19.0, "highest_NQR_line_MHz": 2.91}, "Nb2": {"Vzz_1e21_V_per_m2": -0.84, "asymmetry": 0.58, "Vzz_axis": "at right angles to c", "isotope": "93Nb", "quadrupole_coupling_size_MHz": 6.53, "highest_NQR_line_MHz": 1.06}, "W": {"Vzz_1e21_V_per_m2": -0.22, "asymmetry": 0.0}}}, "ground_state": {"method": "r²SCAN", "program": "dft", "energy_above_hull_meV_per_atom": 6, "magnetic_order": "none"}, "notes_on_the_results": {"notes": ["At Nb2, a coarser mesh of k-points changes the gradient by 9%.", "By Löwdin's projections, Nb1's d orbitals hold 4.33 electrons, and dxy + dx²−y² − (dxz + dyz)/2 − dz² is −0.02, with z along the axis of Vzz; Nb2's d orbitals hold 4.35 electrons, and dxy + dx²−y² − (dxz + dyz)/2 − dz² is 0.00, with z along the axis of Vzz. These counts move charge from anions to cations, so they compare only between sites with like neighbours, and to about 0.03 electron. A positive imbalance makes Vzz more positive, but uneven p orbitals, which aren't counted, often outweigh it.", "At W, a coarser mesh of k-points may change the gradient by up to a quarter, or by 0.04 × 10²¹ V/m² where it is small.", "Where the asymmetry is near 1, Vzz's sign and axis say little."]}, "run_times": {"this_property": ["r²SCAN single point with electric field gradients (9 atoms, 2,592 k-points): 9 s on 16 vCPUs (AMD EPYC).", "r²SCAN single point with electric field gradients (9 atoms, 1,280 k-points): 17 s on 4 vCPUs (AMD EPYC).", "r²SCAN single point (9 atoms, 648 k-points): 18 s on 4 vCPUs (AMD EPYC).", "Together these used 4.7 vCPU-minutes."]}}